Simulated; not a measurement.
{"formula": "Na3Y(CO3)3", "space_group": "Ama2", "property": "elastic stiffness", "method": {"name": "r²SCAN, from the stresses under strains of about 1% with the atoms relaxed, at 0 K", "program": "dft", "known_error": "In our tests of r²SCAN on semiconductors and insulators without moments, the bulk modulus was typically 6% from the measured one (167 crystals), and the shear modulus 4%, mostly too high (57)."}, "notes": ["The constants are the independent ones, in Voigt's notation, with x along a and y in the plane of a and b.", "The first three moduli are a polycrystal's, as Hill's means of Reuss's and Voigt's bounds, and they give the sound speeds and the Debye temperature. The hydrostatic bulk modulus is a single crystal's, in the limit of zero pressure. The minimum conductivity is Cahill's estimate of what vibrations alone would carry in the same solid fully disordered, at high temperature, and isn't the crystal's.", "An elastically stable crystal can still have unstable vibrations.", "The remaining notes are on the crystal's structure and ground state.", "The gap in r²SCAN is typically 20 to 30% too narrow, by our tests."], "structure": {"cell": {"a": 9.85, "b": 10.883, "c": 7.03}, "sites": [["Na", "4a", 0, 0, 0], ["Na", "4b", 0.25, 0.0189, 0.3154], ["Na", "4b", 0.25, 0.2967, 0.4292], ["Y", "4b", 0.25, 0.2281, 0.9279], ["C", "4b", 0.25, 0.0129, 0.7019], ["C", "8c", 0.0016, 0.293, 0.7553], ["O", "4b", 0.25, 0.0116, 0.888], ["O", "4b", 0.25, 0.1183, 0.6208], ["O", "4b", 0.25, 0.4126, 0.1079], ["O", "8c", 0.0135, 0.191, 0.8434], ["O", "8c", 0.1099, 0.3586, 0.732], ["O", "8c", 0.1139, 0.1686, 0.1957]], "relaxed_in": "r²SCAN", "starting_structure": "a measured one from the Crystallography Open Database"}, "values": {"bulk_modulus_GPa": 70.9, "shear_modulus_GPa": 33.4, "young_modulus_GPa": 86.7, "poisson_ratio": 0.3, "elastically_stable": true, "elastic_constants_GPa": {"C11": 155, "C12": 39.1, "C13": 51.6, "C22": 142, "C23": 47.9, "C33": 83.2, "C44": 32.8, "C55": 30.0, "C66": 30.6}, "density_g_per_cm3": 2.98, "hydrostatic_bulk_modulus_GPa": 68.7, "bulk_modulus_bounds_GPa": [68.7, 73.1], "shear_modulus_bounds_GPa": [32.1, 34.8], "universal_anisotropy_index": 0.49, "bulk_over_shear_modulus": 2.12, "young_moduli_along_x_y_z_GPa": [123, 114, 56.8], "linear_compressibilities_along_x_y_z_per_TPa": [2.81, 3.48, 8.27], "longitudinal_sound_speed_km_per_s": 6.23, "transverse_sound_speed_km_per_s": 3.35, "mean_sound_speed_km_per_s": 3.74, "debye_temperature_K": 490, "minimum_lattice_thermal_conductivity_W_per_m_K": 1.4}, "ground_state": {"method": "r²SCAN", "program": "dft", "energy_above_hull_meV_per_atom": 0, "magnetic_order": "none"}, "run_times": {"this_property": ["r²SCAN relaxation in a fixed cell for the elastic constants, 7 runs (32 atoms, 48 k-points): from 17 s (2 steps) to 43 s (6 steps) on 16 vCPUs (AMD EPYC), summing to 3.8 min."]}}